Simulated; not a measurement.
{"formula": "KCr(CO3)(PO4)", "space_group": "P2_1", "property": "magnetic ground state among collinear orders", "method": {"name": "r²SCAN+U (U = 1 eV on Cr)", "program": "dft", "known_error": "On oxides and halides with a U in our tests, it told rightly whether a magnet has a net moment or is an antiferromagnet in 158 of 184, missed measured ordered moments by 0.3 μB on average, and gave an order to 10 of 11 that really have none. Its competing phases and elements may have used any of our builds. Put on one zero, their energies agreed within 0.13 meV per atom in nine of ten, but about one magnetic run in fifty ended in another state."}, "notes": ["The moments are spins alone, and a site's is that within a sphere whose radius is about 0.4 of its atom's shortest bond.", "A label such as O4 counts that element's sites, in the structure's order."], "caution": "Some of these results are doubtful; see the notes after them.", "structure": {"cell": {"a": 5.014, "b": 6.15, "c": 9.405, "beta": 81.18}, "sites": [["K", "2a", 0.0958, 0, 0.3419], ["Cr", "2a", 0.2681, 0.9292, 0.842], ["C", "2a", 0.4573, 0.9257, 0.5962], ["P", "2a", 0.3061, 0.4267, 0.9352], ["O", "2a", 0.1966, 0.9258, 0.6415], ["O", "2a", 0.0955, 0.4238, 0.0704], ["O", "2a", 0.2667, 0.622, 0.8384], ["O", "2a", 0.2682, 0.2314, 0.837], ["O", "2a", 0.5665, 0.9298, 0.4706], ["O", "2a", 0.4093, 0.9282, 0.0257], ["O", "2a", 0.5906, 0.9208, 0.7085]], "relaxed_in": "r²SCAN+U (U = 1 eV on Cr)", "starting_structure": "a calculated one from the Materials Project"}, "values": {"magnetic_order": "ferromagnetic", "kind_of_order_is_decided_in_this_method": false, "net_moment_μB_per_formula_unit": 2.0, "magnetisation_T": 0.16, "site_moments_μB": {"Cr": 1.75, "O4": -0.03, "O7": -0.05}, "list_of_orders": [{"order": "parallel spins", "energy_meV_per_magnetic_atom": 0}, {"order": "spins opposed in none of the Cr–Cr pairs at 4.80 Å, none at 5.01 Å and all at 7.19 Å", "energy_meV_per_magnetic_atom": 0.0}, {"order": "spins opposed in none of the Cr–Cr pairs at 4.80 Å, all at 5.01 Å and none at 7.19 Å", "energy_meV_per_magnetic_atom": 2.3}, {"order": "spins opposed in none of the Cr–Cr pairs at 4.80 Å, all at 5.01 Å and all at 7.19 Å", "energy_meV_per_magnetic_atom": 2.4}, {"order": "spins opposed in all of the Cr–Cr pairs at 4.80 Å, all at 5.01 Å and none at 7.19 Å", "energy_meV_per_magnetic_atom": 9.4}]}, "ground_state": {"method": "r²SCAN+U", "program": "dft", "energy_above_hull_meV_per_atom": 51}, "notes_on_the_results": {"notes": ["By their coarse meshes of k-points, the list's energies can be several meV off.", "The crystal's relaxation moved far from the starting structure.", "The magnetic order is undecided, since the lowest states are too close to rank with confidence. One of them has opposed spins and no net moment, and the values are for another.", "This is the lowest state found from 17 collinear starts. The list's distances and energies, per Cr, are from rougher runs with fewer k-points, on the structure relaxed from parallel spins. With the full k-points, and relaxed only where that promised a gain, the best other state lies within 0.1 meV per Cr of it. In the rougher runs, an opposed order at +2.4 meV per Cr has a gap in r²SCAN+U that is 0.21 eV wider than parallel spins'. The list leaves out further states, from +3.2 up.", "The electrons with a U may settle in several states, and this is the lowest that a search found in this cell.", "In our tests on oxides of tetravalent or pentavalent Cr, so narrow a gap in r²SCAN with a U was typically a quarter of HSE06's. So it may be several times too narrow, though the only one that we could set against measurement was too wide."]}}